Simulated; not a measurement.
{"formula": "Rb2AgBrCl3", "space_group": "Amm2", "property": "effective masses", "method": {"name": "r²SCAN+rVV10 without spin–orbit coupling or phonons, as the bare bands' conductivity masses, averaged over each edge's carriers at 300 K", "program": "The DFT code and BoltzTraP2 26.3.1"}, "notes": ["A carrier's mass is the harmonic mean over directions.", "The distance to the next band is the least at one k-point, among the states within 0.1 eV of the edge.", "The moments are held in their order, which a real crystal may have lost at 300 K. Another order, even of nearly the same energy, can halve or double a heavy mass.", "Values are capped at 50 mₑ. A heavier mass is only rough, and the interpolation's noise can make it far too light.", "The remaining notes are on the crystal's structure and ground state.", "Without a U, the gap in r²SCAN+rVV10 of a compound with moments on an open d shell can be several times too narrow.", "r²SCAN+rVV10 can choose the wrong magnetic order, or give one to a crystal that really has none."], "caution": "Some of these results are doubtful; see the notes after them.", "values": {"electron_mass_mₑ": 7.8, "electron_masses_by_direction_mₑ": {"along b": 4.0, "along c": 7.5, "along a": "over 50"}, "electron_density_of_states_mass_mₑ": 10, "effective_density_of_conduction_states_at_300_K_per_cm3": 8.2e+20, "distance_to_the_next_conduction_band_of_its_spin_eV": 2.97, "hole_mass_mₑ": 4.5, "hole_masses_by_direction_mₑ": {"along c": 2.2, "along b": 4.5, "along a": "over 50"}, "hole_density_of_states_mass_mₑ": 9.7, "effective_density_of_valence_states_at_300_K_per_cm3": 7.6e+20, "distance_to_the_next_valence_band_of_its_spin_eV": 0.74}, "structure": {"cell": {"a": 4.204, "b": 10.802, "c": 10.275}, "sites": [["Rb", "4d", 0, 0.2394, 0], ["Ag", "2b", 0.5, 0, 0.2535], ["Br", "2b", 0.5, 0, 0.5029], ["Cl", "2b", 0.5, 0, 0.0138], ["Cl", "4e", 0.5, 0.2258, 0.2521]], "relaxed_in": "r²SCAN+rVV10", "starting_structure": "a calculated one from the Open Quantum Materials Database"}, "ground_state": {"method": "r²SCAN+rVV10", "program": "dft", "energy_above_hull_meV_per_atom": 52, "magnetic_order": "antiferromagnetic"}, "notes_on_the_results": {"notes": ["Electrons: 3.99 mₑ along b, 7.47 along c and 730 along a, with a harmonic mean of 7.77. Their density-of-states mass, with all bands and valleys, is 10.2 mₑ. At the edge's own wavevector, the next band of its spin lies 3.89 eV higher. Among the states within 0.1 eV of the edge, that vertical distance falls to about 2.97 eV.", "Holes: 2.21 mₑ along c, 4.55 along b and 450 along a, with a harmonic mean of 4.46. Their density-of-states mass, with all bands and valleys, is 9.73 mₑ. At the edge's own wavevector, the next band of its spin lies 1.13 eV lower. Among the states within 0.1 eV of the edge, that vertical distance falls to about 0.74 eV.", "The gap of these bands, 0.61 eV, is well under HSE06's, 1.53, so their edges may be other states than the real ones, or have other shapes.", "The magnetic cell is twice as large as the crystal's primitive cell. That folds the bands, so the next band can be the same one, brought from another wavevector."], "on_the_method": {"known_error": "We have no test on magnets or on bands as narrow as its electrons' and holes', whose masses depend strongly on the functional, and whose real carriers often hop as small polarons."}}, "run_times": {"this_property": ["r²SCAN+rVV10 single point with band energies, 5 runs (14 atoms, 96 k-points, spin-polarised): from 27 s (bands at 27 k-points) to 3.4 min (bands at 320 k-points) on 16 vCPUs (Intel Xeon), summing to 7.6 min.", "BoltzTraP2, band interpolation and Boltzmann transport (14 atoms, 4 bands, 229 irreducible k-points): 3 s on 4 vCPUs (Intel Xeon).", "Together these used 2.0 vCPU-hours."]}}